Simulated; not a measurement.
{"formula": "Ti2Te3", "space_group": "R-3", "property": "magnetic ordering temperature, exchange couplings and magnons", "method": {"name": "r²SCAN linear response, with a classical Monte Carlo", "program": "The DFT code and UppASD 6.0.2"}, "notes": ["The spins are turned slightly, with all the electrons free to relax, and the energy is mapped on E = −Σ J e·e over pairs of unit vectors, so a positive J favours parallel spins.", "The Curie–Weiss temperature is much rougher than an ordering temperature, and can have the wrong sign where couplings compete.", "A coupling's neighbours are the number of such pairs that an atom of its first site has, on average.", "An element's sites are numbered as they come in the structure.", "The values leave out spin–orbit coupling.", "The remaining notes are on the crystal's structure and ground state.", "r²SCAN+rVV10 can give a metal moments that are too large, or that the real one lacks, and can choose the wrong order."], "caution": "Some of these results are doubtful; see the notes after them.", "structure": {"cell": {"a": 6.793, "c": 18.864}, "sites": [["Ti", "3a", 0, 0, 0], ["Ti", "3b", 0, 0, 0.5], ["Ti", "6c", 0, 0, 0.1602], ["Te", "18f", 0.0033, 0.3446, 0.9202]], "relaxed_in": "r²SCAN+rVV10", "starting_structure": "a calculated one from the Materials Project"}, "values": {"curie_temperature_K": 87, "mean_field_temperature_K": 134, "curie_weiss_temperature_K": 123, "model_keeps_the_order": true, "magnon_bandwidth_meV": 202, "mean_spins_with_what_they_induce_μB": {"Ti2": 1.01, "Ti3": 0.33}, "chief_couplings": [{"pair": "Ti2–Ti3", "distance_Å": 3.92, "neighbours": 6, "J_meV": 3.57}, {"pair": "Ti2–Ti3", "distance_Å": 6.41, "neighbours": 2, "J_meV": 4.73}, {"pair": "Ti2–Ti3", "distance_Å": 7.31, "neighbours": 6, "J_meV": 1.86}, {"pair": "Ti3–Ti3", "distance_Å": 3.93, "neighbours": 3, "J_meV": 1.12}, {"pair": "Ti3–Ti3", "distance_Å": 6.04, "neighbours": 1, "J_meV": -6.21}, {"pair": "Ti2–Ti2", "distance_Å": 7.41, "neighbours": 6, "J_meV": 3.5}]}, "ground_state": {"method": "r²SCAN+rVV10", "program": "dft", "energy_above_hull_meV_per_atom": 4, "magnetic_order": "ferromagnetic", "kind_of_order_is_decided_in_this_method": false}, "notes_on_the_results": {"notes": ["In this calculation it is a metal.", "All of one atom's couplings add up to: Ti2 +53.0, Ti3 +17.6 meV. The model fades them out between 12 and 24 Å, and each sum is of the faded ones, though the chief couplings are given whole.", "In the model this order is stable against every small turn, so no spiral, canting or other order lies lower.", "Moments this small change their size as they turn, which the model leaves out, so the temperatures may be wrong by a factor of two or more. Couplings that oppose this order cancel 35% of those that favour it. The Monte Carlo's figure is sensitive to errors in that share.", "The magnons are from linear spin-wave theory without anisotropy, and the stiffness D of ħω = Dq² is 269 meV Å², the geometric mean of three principal values that run from 200 to 490. That is an exchange stiffness A of 0.72 pJ/m. But the long waves depend too much on distant couplings for that to be given as a value. The higher magnons would be broadened by the electrons' spin flips. The model holds these small moments at a fixed size, so its magnons may be far off.", "The response is on a k-mesh of 432 points, with a smearing of 0.1 eV.", "A metal's distant couplings converge slowly. In our test on 142 metals of up to 16 atoms, by the force theorem, a k-mesh 1.5 times as fine, with the couplings faded out by 36 Å, changed the mean-field temperature by a median 1%. It changed those stiffnesses and magnon speeds that we would give as values by a median 3%, and one in ten by over 14%, and it reversed the order's stability against small turns in 9 of the metals.", "The remaining notes are on the crystal's structure and ground state.", "The magnetic order is undecided, since the lowest states are too close to rank with confidence."]}, "run_times": {"this_property": ["r²SCAN single point (10 atoms, 4×4×4 k-mesh, spin-polarised, light settings): 13 s on 4 vCPUs (AMD EPYC).", "r²SCAN single point with exchange couplings (10 atoms, 432 k-points, spin-polarised): 12 min on 16 vCPUs (Intel Xeon).", "UppASD, classical Heisenberg Monte Carlo temperature scan with the model's ground state and spin waves (3 spins and 1,020 couplings per cell, supercells of some thousands of spins): 4.4 min on 2 vCPUs (AMD EPYC).", "Together these used 3.2 vCPU-hours."]}}